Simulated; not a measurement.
{"formula": "Nb2GaAl", "space_group": "P2_1/m", "property": "orbital make-up of the electronic states", "method": {"name": "r²SCAN, with Löwdin's projections of the states", "program": "our DFT code", "known_error": "In our tests on 61 crystals, our DFT code and VASP agreed within 0.05 eV on a centre and 1 point on a share nine times in ten, but another choice of orbitals often changes a share by 10 to 60% of itself, and typically moves a centre by 0.1 eV, or by 0.3 for an early metal's d and 0.7 for a metal's p."}, "notes": ["Our DFT code projects the states on free atoms' orbitals, made orthogonal by Löwdin's method, and our own script averages over energy, so counts and shares are approximate.", "A shell's centre is the mean energy of the middle 80% of its filled states, over all its element's atoms, and its marks are the means around their 10% and 90% points. Its count includes its share of the bonds, so a formally empty shell has one too.", "Energies are from the Fermi level, and states are counted down to −17 eV. A shell may have gaps between its marks, so its centre is a mean and needn't be a level. Weight in a distant band can pull a mark far out, and the centre too.", "Densities of states are of both spins, and are converged to about 5%, except beside narrow peaks and in dips. Those at the Fermi level are averaged over about 0.1 eV, so beside a steep edge they take in its tail.", "The rest of the states lies in shells that aren't named, such as most elements' outer s, or in no orbital, as between the atoms. Most metals' empty p shells aren't projected on, so their neighbours' counts and shares take in part of that weight."], "values": {"filled_shells": {"Nb 4d": {"electrons_per_atom": 4.3, "centre_eV": -2.09, "lower_mark_eV": -5.0, "upper_mark_eV": -0.7}, "Ga 4s": {"electrons_per_atom": 1.0, "centre_eV": -7.49, "lower_mark_eV": -9.3, "upper_mark_eV": -3.9}, "Ga 4p": {"electrons_per_atom": 2.3, "centre_eV": -3.27, "lower_mark_eV": -6.4, "upper_mark_eV": -1.5}, "Al 3p": {"electrons_per_atom": 2.1, "centre_eV": -3.22, "lower_mark_eV": -7.6, "upper_mark_eV": -1.3}}, "states_at_the_fermi_level_per_eV_per_atom": 0.25, "mean_states_per_eV_per_atom_in_ranges_from_the_fermi_level": {"−1.5 to 0 eV": 0.59, "−0.3 to 0 eV": 0.24, "0 to 0.3 eV": 0.29, "0 to 1.5 eV": 0.52}, "shares_at_the_fermi_level_percent": {"Nb 4d": 89, "Ga 4p": 4, "Al 3p": 4, "the rest": 3}, "states_at_the_fermi_level_per_eV_per_atom_of_its_element": {"Nb 4d": 0.45, "Ga 4s": 0.004, "Ga 4p": 0.04, "Al 3p": 0.039}}, "structure": {"cell": {"a": 5.305, "b": 3.791, "c": 7.008, "beta": 109.23}, "sites": [["Nb", "2e", 0.1855, 0.25, 0.4209], ["Nb", "2e", 0.1845, 0.25, 0.9216], ["Ga", "2e", 0.6554, 0.25, 0.7894], ["Al", "2e", 0.6537, 0.25, 0.2877]], "relaxed_in": "r²SCAN", "starting_structure": "a calculated one from the Alexandria database"}, "ground_state": {"method": "r²SCAN", "program": "our DFT code", "energy_above_hull_meV_per_atom": 80, "magnetic_order": "none"}, "notes_on_the_results": {"notes": ["Within 1.5 eV of the Fermi level the density of states, per eV and atom and averaged over about 0.1 eV, is highest (1.53) at the lower end of that range. Within 1.5 eV of the Fermi level it is lowest (0.23) at −0.15 eV."]}, "run_times": {"this_property": ["Our DFT code, r²SCAN single point with density of states (8 atoms, 378 k-points, 2,210-point k-mesh for the density of states): 23 s on 16 vCPUs (AMD EPYC)."]}}